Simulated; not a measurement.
{"step": "CH3* → CH2* + H*", "face": "TiSi(210)", "about": "Part of a network of reactions for the thermal atomic layer deposition of TiSi on itself. The slab was cut from the crystal at rev-vdW-DF2's lattice (a = 6.520, b = 3.632, c = 4.994 Å), and is 8.2 Å thick, with its lowest 56% of atoms held and Si outermost. In rev-vdW-DF2 it had the lowest surface energy of 38 endings of 9 low-index faces that aren't polar, each in its smallest cell, at chemical potentials midway between those of the film's equilibria with its two neighbouring solids. In rev-vdW-DF2's tests of this slab with Cl, CO and an adatom, a finer k-mesh than the energies' moved an energy of adsorption by up to 0.005 eV (0.3%), a wider cell (where the site was the same) by 0.006 eV (0.4%), and more held layers by 0.03 eV (1.6%), where the percentages are of those energies' mean size.", "method": "Plane-wave PAW DFT in our DFT code. rev-vdW-DF2 made the structures and vibrations, from starts that learned potentials proposed, and r²SCAN+rVV10, optB88-vdW and RPBE are single points on those structures. optB88-vdW is close kin to rev-vdW-DF2, so their agreement shows little, and RPBE has no dispersion, so it binds large fragments too weakly. A star marks what is adsorbed. Each fragment is alone in its cell on a clean face, where a film that grows is crowded and rough. Energies are electronic, with no zero-point energy unless they say so. The slab is Ti32Si32, with its lowest 36 atoms held, in a cell of 0.97 nm² by 22.5 Å, with a dipole correction. Its k-mesh is 2×2 shifted for structures and 3×3 shifted for energies, which are extrapolated from a Gaussian smearing of 0.2 eV. Each energy had a search for lower electronic states. rev-vdW-DF2's also tested for a magnet, and the other methods have spin only where it found one. Wavenumbers are with the slab held still, so by the reduced mass the stretch of a bond to one of its atoms is too low, by up to about half where that atom is much the lighter. Reactants and products are each at their lowest found, and apart, from runs that aren't among those timed here. Atoms count as bonded within 1.22 times the sum of their covalent radii plus 0.1 Å, and hollows of different stacking aren't told apart.", "search": "The learned potential PET-MAD began 18 scans and 40 guesses with the bonds half made, and refined the lowest, which it also tried at 24 other places. Another learned potential climbed from 32 copies of the lowest tops. DFT tried 4 of the lowest paths, and a lower one may exist. Moves between sites and conformers are taken to be faster than the step. One calculator jumped between all these structures, which is the likely cause of any warning on its trajectory's energy.", "known_errors": ["Against 15 barriers of small molecules on Ru, Rh, Ir and NiAl, derived from measurements (three are those of functionals that match molecular beams, one of them RPBE), the mean absolute error was 0.41 eV (46% of the mean size) in rev-vdW-DF2, 0.50 (55%) in r²SCAN+rVV10, 0.35 (39%) in optB88-vdW and 0.16 (18%) in RPBE. On average rev-vdW-DF2 put the 7 from the gas 0.56 eV (77%) too low, the 5 splittings on the surface 0.29 eV (31%) too low and the 3 recombinations 0.28 eV (22%) too high. In rev-vdW-DF2, 29 differences between them of over 0.2 eV (0.87 on average) were 58% off, and 86% had the right sign. So rev-vdW-DF2 missed our pass mark (0.2 eV and 25%, with differences under 50% off and 85% right in sign). RPBE met it. Trends between faces are barely tested. No measured case had a halogen, a precursor or a large ligand, or was on Mo or a silicide.", "A random 162 steps were searched again on PET-MAD alone, about three times as hard and from another seed. In rev-vdW-DF2 its top was over 0.1 eV lower (about 14% of a typical barrier) in 24, and that much higher in 11. Only 10 of the lower ones were converged saddles that lead to the products, and those were at most 0.5 eV lower.", "As a test of the program alone, VASP made r²SCAN+rVV10 single points on the same structures for 1099 steps of smaller fragments without spin. Its barriers differed from our DFT code's by a mean 0.004 eV (0.6% of their mean size), and by at most 0.03."], "outcome": "The top is a saddle that was converged on DFT's forces, with a negative curvature along its mode. DFT relaxations from its two sides gave the structures before and after it. Those could stop at 0.05 eV/Å, so either may be a shelf and no true minimum.", "top_above_the_reactants_eV": {"rev-vdW-DF2": 0.87, "r²SCAN+rVV10": 0.96, "optB88-vdW": 0.91, "RPBE": 0.95, "range": "0.09 eV, 10% of their mean size (0.09 eV without RPBE)"}, "reaction_energy_eV": {"rev-vdW-DF2": 0.0, "r²SCAN+rVV10": 0.0, "optB88-vdW": 0.01, "RPBE": 0.13, "range": "0.13 eV, of values near zero (0.01 eV without RPBE)", "signs": "too near zero to tell"}, "rates": {"about": "By transition-state theory, at kT/h over the highest in free energy of the top and the two sides, with no tunnelling, diffusion or count of equivalent paths. Where two fragments meet, a constant is per site, and is to be multiplied by both coverages. The adsorbate's atoms vibrate harmonically on a rigid slab, with imaginary modes and those under 50 cm⁻¹ raised to that, which understates the entropy of what is loosely bound.", "°C": [200, 300, 400], "forward": {"rev-vdW-DF2_zero_point_change_to_the_top_eV": -0.17, "rev-vdW-DF2_prefactor_over_the_top_at_300_°C_per_s": "7.7e+12", "log10_rate_constant_per_s": {"rev-vdW-DF2": [5.4, 6.8, 7.7], "r²SCAN+rVV10": [4.4, 6.0, 7.1], "optB88-vdW": [4.9, 6.4, 7.4], "RPBE": [4.5, 6.1, 7.1], "range": [1.0, 0.8, 0.6], "range_without_RPBE": [1.0, 0.8, 0.6]}}, "backward": {"rev-vdW-DF2_zero_point_change_to_the_top_eV": -0.03, "rev-vdW-DF2_prefactor_over_the_top_at_300_°C_per_s": "1.1e+13", "log10_rate_constant_per_s": {"rev-vdW-DF2": [4.0, 5.6, 6.8], "r²SCAN+rVV10": [3.1, 4.9, 6.1], "optB88-vdW": [3.7, 5.4, 6.5], "RPBE": [4.6, 6.1, 7.2], "range": [1.5, 1.2, 1.1], "range_without_RPBE": [0.9, 0.7, 0.7]}}}, "in_rev-vdW-DF2": {"apart": {"CH3*": "C to 1 Si and 2 Ti; H to 1 Ti", "CH2*": "C to 1 Si and 2 Ti", "H*": "H to 1 Si and 2 Ti"}, "along_the_path": {"before": {"eV_against_the_top_on_the_structures_mesh": -0.85, "parting_C1–H4_Å": 1.13, "bonded": "C to 1 Si and 2 Ti; H to 1 Ti"}, "top": {"eV_against_the_top_on_the_structures_mesh": 0.0, "parting_C1–H4_Å": 1.71, "bonded": "C to 1 Si and 2 Ti; H to 1 Ti (×2)"}, "after": {"eV_against_the_top_on_the_structures_mesh": -0.73, "parting_C1–H4_Å": 2.85, "bonded": "C to 1 Si and 2 Ti; H to 1 Si and 2 Ti"}}, "at_the_top": {"bonds_to_the_slab_Å": {"C1–Si(s)": [2.01], "C1–Ti(s)": [2.23, 2.37], "H3–Ti(s)": [2.12], "H4–Ti(s)": [1.8]}, "own_bonds_Å": {"C1–H2": 1.1, "C1–H3": 1.13}, "bader_charge_e": -1.11, "bader_charges_e": {"C1": -0.94, "H2": 0.07, "H3": -0.03, "H4": -0.21}, "work_function_eV": {"clean": 4.59, "with_it": 4.31}, "d_band_centre_of_the_bonded_atoms_when_clean_eV": 1.05, "largest_move_of_a_slab_atom_Å": 0.17, "wavenumbers_cm-1": "1051i 271 300 413 494 600 767 866 1387 1489 2687 3000", "structure_Å": "C1 0.00 0.00 1.02; H2 0.61 0.17 1.92; H3 -1.01 -0.24 1.46; H4 0.40 -1.64 0.80; Ti(s) 0.92 -0.94 -0.78; Ti(s) -1.87 0.36 -0.40; Si(s) 0.27 1.72 0.02"}}, "run_times": ["a search for a fragment's poses with the learned potential PET-MAD (68 atoms): 109 s on 16 vCPUs (AMD EPYC).", "a search for a step's saddles with the learned potential PET-MAD (68 atoms): 642 s on 16 vCPUs (Intel Xeon).", "rev-vdW-DF2 search for a saddle and its ends in our DFT code, with the learned potential PET-MAD choosing the steps, 2 runs (68 atoms): 519 to 646 s each on 16 vCPUs (Intel Xeon).", "rev-vdW-DF2 relaxation of a slab in our DFT code (64 atoms): 52 s on 16 vCPUs (Intel Xeon).", "rev-vdW-DF2 single point on a slab in our DFT code, with a search for lower electronic states, 3 runs (64 to 68 atoms): 15 to 281 s each on 16 vCPUs (AMD EPYC, Intel Xeon).", "r²SCAN+rVV10 single point on a slab in our DFT code, with a search for lower electronic states, 2 runs (64 to 68 atoms): 83 to 273 s each on 16 vCPUs (AMD EPYC, Intel Xeon).", "optB88-vdW single point on a slab in our DFT code, with a search for lower electronic states, 2 runs (64 to 68 atoms): 37 to 56 s each on 16 vCPUs (Intel Xeon).", "RPBE single point on a slab in our DFT code, with a search for lower electronic states, 2 runs (64 to 68 atoms): 20 to 58 s each on 16 vCPUs (AMD EPYC, Intel Xeon).", "searches for saddles and their ends with a learned potential, and not DFT (68 atoms): 13 s on one shared H100.", "rev-vdW-DF2 force constants of an adsorbate by finite differences in our DFT code (68 atoms): 639 s on 16 vCPUs (Intel Xeon)."]}